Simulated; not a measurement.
{"formula": "AgMgGaTe3", "space_group": "Cm", "property": "Seebeck coefficient against doping and temperature", "of": {"carriers": "holes"}, "method": {"name": "Boltzmann equation at a constant relaxation time, on HSE06's bands with spin–orbit coupling, as our own script fitted them to its levels and r²SCAN's", "program": "The DFT code and BoltzTraP2 26.3.1", "known_error": "In our tests on 16 doped crystals with gaps under 1 eV in r²SCAN, it missed 66 measured coefficients by 20 μV/K in the median, and nine in ten by under 70."}, "notes": ["BoltzTraP2 interpolated the bands from 653 k-points that symmetry leaves distinct, and misses further points near the edges by about 1 meV.", "Each mass is that of one parabolic band with as many holes and the same conductivity or Seebeck coefficient. Those are of the holes alone, and count the undoped crystal's own among them.", "While one sign of carrier conducts, the coefficient depends on how the relaxation time changes with energy, and not on its length. The second set of values has scattering in proportion to the density of states, which in doped crystals missed measurements by more, nearly always falling short, and sometimes had the wrong sign.", "The highest power factor is sought among the dopings of 10¹⁷ to 10²¹ per cm³ that give the coefficient the carriers' own sign, and leave the Fermi level within 0.5 eV of the gap.", "Doping only moves the Fermi level in the static crystal's bands, which is crude at 10²¹ per cm³. Phonon drag and polarons are left out, and whether the crystal can be so doped or so heated isn't calculated.", "The remaining notes are on the crystal's structure and ground state.", "r²SCAN+rVV10 puts Cu's and Ag's filled d levels too high, so such a compound's gap is typically 0.6 to 1.1 eV too narrow, and can close."], "caution": "Some of these results are doubtful; see the notes after them.", "values": {"net_doping_per_cm3": [1e+18, 1e+19, 1e+20, 1e+21], "seebeck_coefficient_microvolt_per_K": {"300 K": [475, 286, 132, 23], "600 K": [584, 387, 199, 49], "900 K": [582, 435, 241, 73]}, "seebeck_coefficient_with_scattering_by_density_of_states_microvolt_per_K": {"300 K": [362, 179, 75, 3], "600 K": [501, 307, 144, 19], "900 K": [426, 372, 190, 40]}, "seebeck_coefficient_by_axis_microvolt_per_K": {"best conducting": {"300 K": [480, 291, 134, 23], "600 K": [586, 389, 200, 49], "900 K": [593, 436, 242, 72]}, "second": {"300 K": [465, 277, 126, 17], "600 K": [576, 379, 193, 36], "900 K": [560, 425, 232, 56]}, "third": {"300 K": [384, 196, 60, 76], "600 K": [538, 346, 199, 148], "900 K": [222, 484, 323, 194]}}, "conductivity_over_relaxation_time_1e18_per_ohm_m_s": {"300 K": [0.067, 0.65, 5.5, 36], "600 K": [0.054, 0.53, 5.0, 35], "900 K": [0.049, 0.47, 4.5, 33]}, "conductivity_over_relaxation_time_by_axis_1e18_per_ohm_m_s": {"best conducting": {"300 K": [0.16, 1.6, 14, 92], "600 K": [0.13, 1.3, 12, 88], "900 K": [0.12, 1.2, 11, 84]}, "second": {"300 K": [0.035, 0.33, 2.7, 16], "600 K": [0.026, 0.26, 2.4, 15], "900 K": [0.023, 0.22, 2.1, 14]}, "third": {"300 K": [0.0046, 0.039, 0.15, 1.7], "600 K": [0.002, 0.019, 0.14, 2.1], "900 K": [0.0025, 0.017, 0.16, 2.7]}}, "undoped_seebeck_coefficient_microvolt_per_K": {"600 K": -326, "900 K": -226}, "undoped_seebeck_coefficient_with_scattering_by_density_of_states_microvolt_per_K": {"600 K": -699, "900 K": -442}, "undoped_seebeck_coefficient_by_axis_microvolt_per_K": {"best conducting": {"600 K": -164, "900 K": -146}, "second": {"600 K": -495, "900 K": -314}, "third": {"600 K": -890, "900 K": -612}}, "undoped_conductivity_over_relaxation_time_1e18_per_ohm_m_s": {"600 K": 0.00038, "900 K": 0.018}, "undoped_conductivity_over_relaxation_time_by_axis_1e18_per_ohm_m_s": {"best conducting": {"600 K": 0.00076, "900 K": 0.039}, "second": {"600 K": 0.00024, "900 K": 0.01}, "third": {"600 K": 0.00014, "900 K": 0.0058}}, "undoped_carriers_of_each_sign_per_cm3": {"600 K": 2300000000000000.0, "900 K": 1.3e+17}, "fermi_level_below_the_valence_band_top_eV": {"300 K": [-0.07, 0.0, 0.08, 0.32], "600 K": [-0.21, -0.09, 0.04, 0.31], "900 K": [-0.38, -0.2, -0.01, 0.3]}, "conductivity_mass_in_electron_masses": {"300 K": [0.42, 0.43, 0.51, 0.77], "600 K": [0.53, 0.53, 0.57, 0.8], "900 K": [0.6, 0.6, 0.63, 0.84]}, "seebeck_mass_in_electron_masses": {"300 K": [0.87, 0.91, 1.1, 0.78], "600 K": [1.0, 1.0, 1.0, 0.83], "900 K": [0.98, 0.98, 0.98, 0.84]}, "highest_power_factor_over_relaxation_time_1e10_W_per_m_K2_s": {"300 K": 9.7, "600 K": 21, "900 K": 30}, "doping_at_that_power_factor_per_cm3": {"300 K": 1e+20, "600 K": 2e+20, "900 K": 2e+20}, "seebeck_coefficient_at_that_power_factor_microvolt_per_K": {"300 K": 132, "600 K": 161, "900 K": 171}, "gap_of_these_bands_eV": 0.97}, "structure": {"cell": {"a": 14.784, "b": 4.408, "c": 6.409, "beta": 115.9}, "sites": [["Ag", "2a", 0, 0, 0], ["Mg", "2a", 0.328, 0, 0.3292], ["Ga", "2a", 0.6594, 0, 0.6423], ["Te", "2a", 0.1619, 0, 0.8896], ["Te", "2a", 0.4988, 0, 0.2574], ["Te", "2a", 0.8239, 0, 0.5852]], "relaxed_in": "r²SCAN+rVV10", "starting_structure": "a calculated one, made by putting other elements into a structure from the Materials Project or the Crystallography Open Database and relaxing it with the learned potential PET-OMat"}, "ground_state": {"method": "r²SCAN+rVV10", "program": "dft", "energy_above_hull_meV_per_atom": 31, "magnetic_order": "none"}, "notes_on_the_results": {"notes": ["The bands are r²SCAN's, corrected by a fit to HSE06's own levels at 43 k-points. Near the edges the fit misses a point that is left out of it by about 1 meV, on average.", "The bands have a gap of 0.97 eV, against a gap of 0.57 eV in r²SCAN with spin–orbit coupling. HSE06 was made self-consistent on a thin k-mesh, which can widen a narrow gap by about 0.05 eV.", "Within 0.3 eV of their top, the valence bands have maxima at Γ (one valley).", "The undoped crystal's own electrons and holes change the coefficient by 10 μV/K or more up to 10¹⁸ per cm³ at 900 K, and the second set's often at heavier doping and lower temperature too. Those values hang on the gap, and on giving electrons and holes the same relaxation time.", "The undoped values hang on the gap, and the coefficient above all on the assumption that electrons and holes have the same relaxation time. At 600 K they hold only for a perfect crystal, since a real one's defects can outnumber so few carriers. At 300 K the gap is too wide for the sums to give them.", "The values without an axis are for grains of all orientations side by side. In so low a symmetry the axes are the conductivity's principal ones, which are found anew at each doping and temperature. It can conduct under 5% as well along the third as it does at best, so the coefficient there is of little use, and a few carriers of the other sign can set it."]}, "run_times": {"this_property": ["r²SCAN single point, 2 runs (6 atoms): 9 s (48 k-points) and 18 s (192 k-points) on 4 vCPUs (AMD EPYC).", "r²SCAN single point with band energies, 2 runs (6 atoms, 135 k-points): 16 s (bands at 21 k-points) and 34 s (bands at 164 k-points) on 4 vCPUs (AMD EPYC).", "r²SCAN+SOC single point with band energies, 8 runs (6 atoms, 120 k-points): from 15 s (bands at 12 k-points) to 45 s (bands at 127 k-points) on 16 vCPUs (AMD EPYC), summing to 4.2 min.", "Gaussian-process model of a hybrid's correction to the bands, 3 runs: 2 s each on 4 vCPUs (AMD EPYC), summing to 6 s.", "HSE06+SOC single point with band energies, 2 runs (6 atoms, 30 k-points, light settings): 2.2 min (bands at 18 k-points) and 2.5 min (bands at 13 k-points) on 16 vCPUs (AMD EPYC).", "BoltzTraP2, band interpolation and Boltzmann transport (6 atoms, 8 bands, 653 irreducible k-points): 25 s on 4 vCPUs (AMD EPYC).", "BoltzTraP2, band interpolation and search for valleys (6 atoms, 8 bands, 653 irreducible k-points): 22 s on 4 vCPUs (AMD EPYC).", "Together these used 2.5 vCPU-hours."]}}